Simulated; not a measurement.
{"formula": "Mn2Co2Al7", "space_group": "C2/m", "property": "dilute substitutional solute", "of": {"solute": "Ta"}, "method": {"name": "r²SCAN supercell, relaxed in a fixed cell and corrected for its strain", "program": "dft", "known_error": "In pure non-magnetic metals, plain r²SCAN missed 22 measured heats of solution by 0.13 eV on average and up to 0.5, 32 changes of volume by 0.6 Å³ and up to 3.8, with transition metals' the worst, and 18 bindings with a vacancy by 0.07 eV and up to 0.2, and all three heats at saturation were 0.3 to 0.7 eV too high; no compound was checked; no magnet was checked in this functional."}, "notes": ["One atom of Ta took the place of one of Co or Al or Mn in an antiferromagnetic supercell of 66 atoms that repeats every 9.9 Å, and the atoms were relaxed in the fixed cell. Each of five unlike sites was calculated.", "An element's sites are numbered in the order in which the structure lists them.", "The remaining notes are on the crystal's structure and ground state.", "r²SCAN puts the magnetic metals Cr, Fe and Co too low in energy beside many of their compounds, so one that has been made can seem unstable, most of all where that element is among its competing phases.", "r²SCAN can give a metal moments that are too large, or that the real one lacks, and can choose the wrong order."], "caution": "The crystal's structure or ground state is in some doubt; see the notes after the results.", "values": {"replaces": "Co", "heat_of_solution_from_its_element_eV": 0.23, "chemical_potential_of_the_replaced_atom_for_that_heat_from_its_element_eV": -1.03, "replaces_at_saturation": "Al", "site_at_saturation": ["Al", "4i", 0.1806, 0, 0.94], "heat_of_solution_at_saturation_eV": 1.13, "change_of_volume_Å3_per_solute_atom": 10.3, "solute_moment_μB": 0.5}, "structure": {"cell": {"a": 6.356, "b": 7.558, "c": 6.446, "beta": 104.35}, "sites": [["Mn", "4i", 0.39, 0, 0.6539], ["Co", "4g", 0, 0.2998, 0], ["Al", "2c", 0, 0, 0.5], ["Al", "4i", 0.1806, 0, 0.94], ["Al", "8j", 0.2121, 0.3004, 0.6938]], "relaxed_in": "r²SCAN", "starting_structure": "a calculated one from the Alexandria database"}, "ground_state": {"method": "r²SCAN", "program": "dft", "energy_above_hull_meV_per_atom": 78, "magnetic_order": "antiferromagnetic"}, "notes_on_the_results": {"notes": ["Its heat of solution on Co is 0.23 eV, counted from bcc Ta (space group Im-3m). By these energies the host lies above a mixture of other phases, and so can't grow in equilibrium. The conditions that those would set stand in for its growth, and of them the one that favours the solute most is taken, with a chemical potential, counted from the element at 0 K, of −1.03 eV for Co, in equilibrium with solid Co₂Al₅ from the Materials Project, solid MnAl from the Materials Project and solid Mn₃Al₅ from Alexandria. The heat would be 0.36 eV on Al2, 0.71 eV on Al3, 0.78 eV on Mn and 1.30 eV on Al1, in the growth that favours each. So those differences needn't be site preferences. The Ta prefers the site of Co to that of Al2 by 0.20 eV where the host is grown poorest in Co or Mn, and the site of Al2 to that of Co by 0.06 eV where it is poorest in Al. At saturation the heat on Al2 is 1.13 eV, with chemical potentials, counted from the elements at 0 K, of −0.77 eV for Ta and −0.24 eV for Al, in equilibrium with solid Co₂Al₅ from the Materials Project, solid CoAl from the Materials Project and solid TaAl₃ from the Materials Project. The higher the heat at saturation, the less dissolves. The host lies 78 meV per atom above its competing phases of other formulas, and is taken as level with them for the chemical potentials, which is a convention: setting them by the host and some of those phases could move a heat by many times that much.", "With the Ta on Co, relaxing moves the nearest atoms: 8 Al by 0.08 to 0.24 Å outwards; 2 Mn by under 0.01 Å. The Ta ends 0.08 Å off the site, and as nearest neighbours has 2 Mn at 2.60 Å, 8 Al at 2.67 to 2.77 Å and 1 Co at 2.91 Å. By the cell's stress and the host's bulk modulus, each atom of Ta would swell the crystal by 10.3 Å³, or 75% of a mean atom's volume. For the fixed cell's strain, 0.03 eV has been taken off its energy there. For a large misfit, larger cells changed the heats by up to 0.2 eV in our three tests, and may change them by more. The Ta has a moment of 0.45 μB. A real solute's may fluctuate or be screened, which this calculation can't show, and its size and heat depend on it. The cell has a net moment of 3.82 μB, along the solute's.", "On Al2 the Ta would change the volume by +4.6 Å³, has next to no moment, and has 4 Co at 2.48 to 2.64 Å, 1 Mn at 2.54 Å and 6 Al at 2.72 to 2.85 Å. On Al3 it would change the volume by +4.1 Å³, has a moment of 0.11 μB, and has 2 Co at 2.51 to 2.60 Å, 3 Mn at 2.52 to 2.71 Å and 6 Al at 2.78 to 2.96 Å. On Mn it would change the volume by +9.2 Å³, has a moment of 0.12 μB, and has 2 Co at 2.57 Å, 8 Al at 2.58 to 2.75 Å and 1 Mn at 2.63 Å. On Al1 it would change the volume by +2.9 Å³, has a moment of 0.51 μB, and has 2 Mn at 2.52 Å and 10 Al at 2.70 to 3.03 Å.", "No site between the atoms was calculated. Each cell was relaxed again after the Ta had been pushed 0.3 Å off its place, so that no symmetry could hold it. That lowered the cell's energy by 0.08 eV for the lone Ta on Al1, and the results above are for that form. A lower form may still have been missed. Zero-point motion and the entropy of vibrations are left out.", "The remaining notes are on the crystal's structure and ground state.", "Against the structure on which the magnetic orders were first compared, the lowest one's relaxation strains the crystal by up to 2.0% and shifts atoms by up to 0.05 Å."]}, "run_times": {"this_property": ["Choice of a supercell: 2 s on 16 vCPUs (AMD EPYC).", "r²SCAN single point (22 atoms, 540 k-points, spin-polarised): 8 s on one H100 GPU.", "r²SCAN single point, 20 runs (spin-polarised): from 70 s (66 atoms, 3×3×3 k-mesh) to 20 min (66 atoms, 180 k-points) on 16 vCPUs, summing to 1.7 h.", "r²SCAN relaxation in a fixed cell, 16 runs (66 atoms, 3×3×3 k-mesh, spin-polarised): from 60 s (4 steps) to 5.1 min (6 steps) on 16 vCPUs, summing to 54 min.", "Together these used 42 vCPU-hours and 8 s of an H100.", "Its runs, timed or not, include those on the perfect crystal, but not any shared ones behind its elements' energies and its competing phases."]}}